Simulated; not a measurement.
{"formula": "KTaS5", "space_group": "P2_1/c", "property": "point defect", "of": {"defect": "K vacancy", "site": ["K", "4e", 0.3496, 0.6371, 0.9323]}, "method": {"name": "HSE06 supercell at one k-point, with the atoms held where r²SCAN left them after a search in PBEsol, and corrected for its size", "program": "VASP 6.6.1, with our DFT code for the band gap and the permittivities, and pydefect 0.10.1 for the correction"}, "notes": ["VASP then ran HSE06 on four of the defect's structures and on the perfect cell, with the atoms held. Those are the states that were stable in r²SCAN or might become so, and the hybrid hasn't tested any other charge. The valence-band top is the perfect cell's highest level, moved by r²SCAN's step from its k-point to the true top, and the gap of 2.4 eV is HSE06's by our DFT code. These values leave out spin–orbit coupling, which hardly changes the ground state's gap.", "The remaining notes are on the crystal's structure and ground state.", "The gap in r²SCAN is typically 20 to 30% too narrow, by our tests."], "caution": "Some of these results are doubtful; see the notes after them.", "values": {"stable_charges": null, "transition_levels": null}, "structure": {"cell": {"a": 15.388, "b": 6.466, "c": 15.615, "beta": 120.47}, "sites": [["K", "4e", 0.1493, 0.1392, 0.0852], ["K", "4e", 0.3496, 0.6371, 0.9323], ["Ta", "4e", 0.0362, 0.0659, 0.7444], ["Ta", "4e", 0.4649, 0.5815, 0.7084], ["S", "4e", 0.0402, 0.6508, 0.3775], ["S", "4e", 0.0572, 0.5966, 0.1094], ["S", "4e", 0.1112, 0.7308, 0.7378], ["S", "4e", 0.1237, 0.1622, 0.3751], ["S", "4e", 0.2046, 0.2167, 0.8128], ["S", "4e", 0.297, 0.7385, 0.6056], ["S", "4e", 0.3754, 0.6464, 0.2496], ["S", "4e", 0.3885, 0.2471, 0.6263], ["S", "4e", 0.4453, 0.083, 0.0538], ["S", "4e", 0.4594, 0.1342, 0.3372]], "relaxed_in": "r²SCAN", "starting_structure": "a measured one from the Crystallography Open Database"}, "ground_state": {"method": "r²SCAN", "program": "our DFT code", "energy_above_hull_meV_per_atom": 0, "magnetic_order": "none"}, "notes_on_the_results": {"notes": ["Charges from +3 to −1 were calculated, in a supercell of 112 atoms whose images lie 12.9 Å apart. There, at one mean-value k-point, away from Γ, VASP relaxed 13 defect structures with PBEsol, and then, with r²SCAN, the best at each charge that the defect held. A relaxation stops, often at its first step in the second functional, once it is predicted to gain under 4 meV more in the first or 8 meV in the second, and that gain is counted. One that runs out of steps may have up to 50 meV left. The size correction (after Kumagai and Oba) uses a static permittivity taken as 6.7 to 13.0 by axis. In our DFT code's perturbation theory with r²SCAN a polar vibration is too near zero in frequency to fix the permittivity, and that vibration is taken as real and very soft. Of two sites it is on the one that is lowest at a charge of +1, by 0.05 eV in PBEsol. Its other charges were started only there, and on another site its levels may differ.", "Its levels in HSE06 aren't settled, since not every run finished soundly.", "Counting from the valence-band top, the study from r²SCAN's energies, in the same gap, has (+1/−1) at 0.53 eV.", "These further numbers aren't settled. By HSE06's own states, at +1, 0 and −1, the metastable (0/−1) lies 0.28 eV above the valence-band top, and (+1/−1) lies 0.53 eV above the valence-band top."], "on_the_method": {"known_error": "This sort of defect wasn't checked systematically, but donors' levels deeper than 0.1 eV were 0.3 eV from measured ones on average, and anion vacancies' 0.5 eV."}}, "run_times": {"this_property": ["Our DFT code, r²SCAN single point (56 atoms, 12 k-points): 2.0 min on 16 vCPUs (Intel Xeon).", "Our DFT code, HSE06 single point with band energies (56 atoms, 9 k-points, bands at 3 k-points): 20 min on 32 vCPUs (Intel Xeon).", "Our DFT code, r²SCAN single point with band energies (56 atoms, 20 k-points, bands at 4 k-points): 38 s on 16 vCPUs (Intel Xeon).", "Our DFT code, r²SCAN DFPT Γ-point phonons, permittivity and Born charges with their ground state (56 atoms, 15 k-points, further k-points of its own for the field's response): 9.4 min on 16 vCPUs (Intel Xeon).", "pydefect, finite-size charge corrections, 29 runs: 2 to 6 s each on 4 vCPUs (AMD EPYC), summing to 97 s.", "Its runs, timed or not, include those on the perfect crystal, and the semilocal search for the defect's structures."]}}